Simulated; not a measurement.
{"formula": "SrMg3Pt2", "space_group": "C2/m", "property": "orbital make-up of the electronic states", "method": {"name": "r²SCAN, with Löwdin's projections of the states", "program": "our DFT code", "known_error": "In our tests on 61 crystals, our DFT code and VASP agreed within 0.05 eV on a centre and 1 point on a share nine times in ten, but another choice of orbitals often changes a share by 10 to 60% of itself, and typically moves a centre by 0.1 eV, or by 0.3 for an early metal's d and 0.7 for a metal's p."}, "notes": ["Our DFT code projects the states on free atoms' orbitals, made orthogonal by Löwdin's method, and our own script averages over energy, so counts and shares are approximate.", "A shell's centre is the mean energy of the middle 80% of its filled states, over all its element's atoms, and its marks are the means around their 10% and 90% points. Its count includes its share of the bonds, so a formally empty shell has one too.", "Energies are from the Fermi level, and states are counted down to −12 eV. A shell may have gaps between its marks, so its centre is a mean and needn't be a level. Weight in a distant band can pull a mark far out, and the centre too.", "Densities of states are of both spins, and are converged to about 5%, except beside narrow peaks and in dips. Those at the Fermi level are averaged over about 0.1 eV, so beside a steep edge they take in its tail.", "The empty d shell of Sr is projected on for the shares, and not for the counts.", "The d shell of Sr is wide enough to take in part of the neighbours' states, so its weight at the Fermi level can be too high.", "These states are calculated without spin–orbit coupling, which would split Pt 5d."], "caution": "Some of these results are doubtful; see the notes after them.", "structure": {"cell": {"a": 16.245, "b": 4.317, "c": 8.529, "beta": 116.99}, "sites": [["Sr", "4i", 0.1486, 0, 0.0753], ["Mg", "4i", 0.0357, 0, 0.3586], ["Mg", "4i", 0.3197, 0, 0.5537], ["Mg", "4i", 0.3973, 0, 0.3006], ["Pt", "4i", 0.1861, 0, 0.66], ["Pt", "4i", 0.4861, 0, 0.8358]], "relaxed_in": "r²SCAN", "starting_structure": "a calculated one from the Alexandria database"}, "values": {"filled_shells": {"Pt 5d": {"electrons_per_atom": 9.5, "centre_eV": -3.16, "lower_mark_eV": -4.1, "upper_mark_eV": -2.3}}, "states_at_the_fermi_level_per_eV_per_atom": 0.32, "mean_states_per_eV_per_atom_in_ranges_from_the_fermi_level": {"−1.5 to 0 eV": 0.31, "−0.3 to 0 eV": 0.35, "0 to 0.3 eV": 0.4, "0 to 1.5 eV": 0.46}, "shares_at_the_fermi_level_percent": {"Sr 4d": 19, "Pt 5d": 14, "the rest": 67}, "states_at_the_fermi_level_per_eV_per_atom_of_its_element": {"Sr 4d": 0.37, "Pt 5d": 0.13}}, "ground_state": {"method": "r²SCAN", "program": "our DFT code", "energy_above_hull_meV_per_atom": 41, "magnetic_order": "none"}, "notes_on_the_results": {"notes": ["Within 1.5 eV of the Fermi level the density of states, per eV and atom and averaged over about 0.1 eV, is highest (0.59) at +1.30 eV. Within 1.5 eV of the Fermi level it is lowest (0.27) at −0.75 eV.", "The rest of the states lies in shells that aren't named, such as most elements' outer s, or in no orbital, as between the atoms. At the Fermi level it is so large that the named shells are a poor description. Most metals' empty p shells aren't projected on, so their neighbours' counts and shares take in part of that weight."]}, "run_times": {"this_property": ["Our DFT code, r²SCAN single point with density of states, 2 runs (12 atoms, 405 k-points, 2,304-point k-mesh for the density of states): 1.7 to 2.1 min each on 16 vCPUs (Intel Xeon).", "Of these, the runs added for the analysis of the shells (methods run: r²SCAN) used 27 vCPU-minutes.", "Of these, the runs added for the analysis of the Fermi level (methods run: r²SCAN) used 34 vCPU-minutes.", "A calculation may also rest on runs that weren't added for it."]}}